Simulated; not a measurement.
{"formula": "HSO3F", "space_group": "P2_12_12_1", "property": "dielectric response", "method": {"name": "r²SCAN perturbation theory for the field, and r²SCAN+rVV10 finite displacements for the vibrations, at 0 K", "program": "dft"}, "notes": ["Harmonic stretches of bonds to H lie several per cent above the real ones.", "Any group that turns in the real crystal, and would add to the static permittivity, is held here in one orientation.", "The indices and the reflectance, at normal incidence, hold well below the gap and above the vibrations, and the polarisability is by Clausius and Mossotti's relation. A single permittivity is a mean over directions, and the single index and the reflectance follow from the mean electronic permittivity. The principal indices are listed lowest first, and the birefringence is their spread.", "Tensors have x along a and y in the plane of a and b, and a Born tensor is that of the atom at its site's listed position, with a row for each direction of the field. An element's sites are numbered in the structure's order.", "The listed frequencies are harmonic, at Γ and transverse, with each degenerate set given once. Stability away from Γ wasn't calculated.", "The static permittivity is for a cell that keeps its shape, so it leaves out any part from a piezoelectric strain.", "The remaining notes are on the crystal's structure and ground state.", "In a crystal of molecules, the gap in r²SCAN+rVV10 was typically 35 to 45% narrower than by G₀W₀ in our tests."], "values": {"static_permittivity": 3.51, "electronic_permittivity": 2.13, "ionic_permittivity": 1.38, "refractive_index": 1.46, "principal_refractive_indices": [1.411, 1.448, 1.522], "birefringence": 0.111, "reflectance_below_the_gap": 0.035, "electronic_polarisability_Å3_per_formula_unit": 4.65, "static_permittivity_tensor": [[2.9, 0, 0], [0, 2.56, 0], [0, 0, 5.07]], "electronic_permittivity_tensor": [[1.99, 0, 0], [0, 2.1, 0], [0, 0, 2.32]], "born_charges_e": [{"site": "H", "mean": 0.83, "tensor": [[0.4, 0.09, -0.13], [0.01, 0.37, -0.03], [-0.07, -0.55, 1.7]]}, {"site": "S", "mean": 3.31, "tensor": [[3.06, 0.01, 0.01], [-0.04, 3.2, -0.15], [0.12, -0.06, 3.69]]}, {"site": "O1", "mean": -1.18, "tensor": [[-0.64, 0.04, 0.18], [0.02, -0.84, -0.13], [0.11, -0.14, -2.07]]}, {"site": "O2", "mean": -1.18, "tensor": [[-0.64, 0.14, 0.32], [0.14, -0.91, -0.44], [0.34, -0.28, -1.99]]}, {"site": "O3", "mean": -0.98, "tensor": [[-0.72, -0.17, -0.02], [-0.12, -1.37, -0.12], [-0.03, -0.05, -0.85]]}, {"site": "F", "mean": -0.79, "tensor": [[-1.45, 0.11, 0.17], [0.06, -0.46, -0.03], [0.14, -0.01, -0.48]]}], "infrared_active_frequencies_cm-1": [63, 64, 67, 81, 85, 87, 88, 105, 111, 112, 128, 131, 134, 246, 265, 381, 392, 394, 397, 399, 417, 528, 529, 530, 531, 534, 538, 558, 565, 572, 704, 724, 725, 794, 798, 809, 955, 970, 971, 1181, 1239, 1242, 1290, 1291, 1294, 1422, 1427, 1428, 2946, 3046, 3099], "permittivity_that_each_adds": [0.0, 0.06, 0.05, 0.02, 0.38, 0.01, 0.0, 0.0, 0.0, 0.0, 0.04, 0.0, 0.02, 0.0, 0.0, 0.0, 0.0, 0.01, 0.0, 0.0, 0.04, 0.07, 0.04, 0.01, 0.0, 0.01, 0.01, 0.02, 0.0, 0.02, 0.01, 0.01, 0.08, 0.1, 0.0, 0.0, 0.02, 0.03, 0.03, 0.11, 0.03, 0.0, 0.0, 0.0, 0.0, 0.02, 0.0, 0.03, 0.08, 0.0, 0.0], "other_optical_frequencies_cm-1": [52, 61, 82, 90, 102, 126, 376, 403, 528, 536, 586, 708, 792, 963, 1173, 1300, 1403, 2942], "highest_polar_longitudinal_frequency_cm-1": 3104}, "structure": {"cell": {"a": 4.711, "b": 6.502, "c": 9.27}, "sites": [["H", "4a", 0.2068, 0.0633, 0.2979], ["S", "4a", 0.1614, 0.026, 0.5894], ["O", "4a", 0.2102, 0.9408, 0.4494], ["O", "4a", 0.2192, 0.1263, 0.1989], ["O", "4a", 0.2306, 0.2334, 0.6208], ["F", "4a", 0.1624, 0.5028, 0.8823]], "relaxed_in": "r²SCAN+rVV10", "starting_structure": "a measured one from the Crystallography Open Database"}, "ground_state": {"method": "r²SCAN+rVV10", "program": "dft", "energy_above_hull_meV_per_atom": 0, "magnetic_order": "none"}, "notes_on_the_results": {"notes": ["Of the 1.38 that the ions add to the mean permittivity, 0.38 comes from the vibration at 85 cm⁻¹ (kinetic energy 49% O, 27% F and 22% S). The polar vibrations' mean frequency, weighted by what each adds and taken over inverse squares, is 133 cm⁻¹. That leaves out those under 67 cm⁻¹, which together add only 0.06.", "The lowest optical vibration's kinetic energy is 57% O, 28% F and 13% S, and the highest one's 93% H.", "The remaining notes are on the crystal's structure and ground state.", "Its volume ends 7% smaller than in the measured structure from which it began. The calculation leaves out thermal and zero-point expansion."], "on_the_method": {"known_error": "In our tests against measurements, in r²SCAN, electronic permittivities of main-group and closed-shell compounds were typically 4% too high (65 crystals), and static ones under 20 were 4% off (85, mostly measured at room temperature), but no tested crystal was molecular or hydrogen-bonded."}}, "run_times": {"this_property": ["r²SCAN+rVV10 finite-difference Γ-point phonons with their ground state (24 atoms, 36 k-points): 3.9 min on 16 vCPUs (Intel Xeon).", "r²SCAN DFPT permittivity and Born charges with their ground state (24 atoms, 36 k-points, further k-points of its own for the field's response): 19 s on 16 vCPUs (Intel Xeon).", "Together these used 68 vCPU-minutes."]}}